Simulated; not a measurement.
{"film": "amorphous In–Ga–Zn oxide (In:Ga:Zn = 3:1:2)", "defect": "one added H", "method": "Plane-wave PAW DFT in VASP 6.6.1, with the potentials In_d, Ga_d_GW, Zn, O and H, at 450 eV, in a periodic amorphous cell of about 72 metal atoms, made self-consistent at the one k-point (¼, ¼, ¼). Each run begins with a rough one in PBEsol, which in a charged cell gives a BRMIX warning, as it starts from neutral atoms. Every run is a single point at a structure that r²SCAN relaxed in our DFT code, in a cell that a learned potential had quenched. A defect's structure is a minimum from a search about one site. It needn't be the lowest there, nor its charge the stable one. The cell has one defect for about 100 O, and a uniform background cancels any charge. Its O are matched to the perfect film's by the least movement, which also names any vacant site, and a distance from the defect is from the nearest of that site and its H. r²SCAN and LAK are meta-GGAs, and HSE06 is a screened hybrid. A quadrupole coupling, as NMR sees it, is C_Q = eQV_zz/h, where V_zz is the largest principal value in size of the electric field gradient at the nucleus, with the atoms at rest and no spin. η is that tensor's asymmetry, from 0 to 1, and near 1 the sign of C_Q means little. Q is 2.85783 for ²H, −25.58 for ¹⁷O, 772 for ¹¹⁵In, 107 for ⁷¹Ga and 122 for ⁶⁷Zn, in mb (Pyykkö, Mol. Phys. 116, 1328, 2018), the last good to 8%. The cores are frozen, so their polarisation is left out. The atoms described are any H, any hydroxyl's O, the nearest metal to any H on metal and, where electrons are trapped, the nearby metal or pair of metals whose spheres gain most s electrons in r²SCAN. Beside an H, those must also match the metals that hold the electrons in our DFT code. If that leaves no O or no metal, the most changed one is added, which is that within 4 Å whose 1s level the defect moves most, up or down. In, Ga and Zn count as bonded to O within 2.65, 2.35 and 2.5 Å, and to H within 2.45, 2.2 and 2.25, and H to O within 1.3.", "film's_making": "The film is modelled by 7 cubic, periodic and stoichiometric cells of 168 atoms, with no surface and no hydrogen of their own. A learned potential cooled each from a melt, at 10 K/ps from 1,900 to 700 K, at no pressure. 1 more of this film's cells was dropped for beginning to crystallise. r²SCAN relaxed the cells to zero pressure, though a cube keeps a shear stress of about 1 GPa, and aged them: it put a vacancy (neutral, and +2) or a proton at each O, or a hydride beside each metal atom, relaxed, undid that and relaxed again, and kept any form that was over 0.04 eV lower with no O–O or metal–metal bond. A wider search can still find lower ones. A sputtered or ALD film isn't made so, and its structure may differ.", "known_errors": "Against PySCF's r²SCAN with all electrons in 11 small molecules, the gradients at In, Ga and Zn were on average 10 to 12% too small with the usual potentials, and 2 to 4% with semicore ones, which free the next s and p shells. With either they were about 4% too small at O, and 3% too large at H. In four cells of amorphous InGaZnO₄, semicore potentials raised In's by 10%, Ga's by 9% and Zn's by 4%. No value here is corrected for that. In five defects' cells with the usual potentials, a cutoff of 600 eV or four k-points moved an element's in r²SCAN by under 1% on average. No larger cell was tried, and no second code has repeated a film.", "lab_check": "Against seven measured couplings of Zn, Ga and O in crystalline oxides and hydroxides, r²SCAN's median miss was 20%, which misses our bar of 15%, LAK's 20% and HSE06's 18%. r²SCAN's were 20 to 26% too small at three Ga, 43% at the one Zn, and up to 17% too large at three O. With semicore potentials, which we tried afterwards, its median miss was 18%. We found none at In or H, or in a film.", "series": "Quadrupole couplings: added H atoms in amorphous In–Ga–Zn oxide (In:Ga:Zn = 3:1:2)", "cell": {"name": "cell 6, site 94", "atoms_with_no_defect": "In36 Ga12 Zn24 O96", "side_Å": 12.86, "film's_density_g/cm³": 6.19}, "charge": "+1", "hydrogen_is": "a hydroxyl", "atoms_within_4_Å_of_the_defect_or_described_below,_by_their_numbers_in_this_cell,_xyz_in_Å": "H 168: 0.00 0.00 0.00; O 113: -0.40 -0.59 -0.67; O 80: 1.11 1.12 1.46; Zn 52: 0.03 -2.41 0.31; In 24: -2.05 0.68 -1.28; O 111: -0.59 2.32 -0.91; O 138: 2.55 0.11 -0.92; Zn 54: 1.31 1.88 -1.50; Ga 41: 2.63 0.28 0.89; In 13: 1.25 -1.03 -2.27; O 132: 0.26 -1.89 2.10; Zn 68: -0.13 1.32 2.95; O 151: 1.66 -2.70 -0.69; O 94: -2.60 -1.07 1.79; O 128: 1.13 0.97 -3.18; O 155: -3.15 1.51 0.38; Zn 69: -3.11 -1.97 0.09; O 137: 3.07 -1.32 1.64; Ga 46: -1.24 -1.67 3.09; O 98: -1.69 -3.36 -0.05; In 17: 1.58 3.18 1.52; O 96: 2.38 3.08 -0.42; O 116: -1.81 1.36 -3.22; In 14: -2.02 3.34 0.58; O 135: -1.67 2.59 2.49; O 140: -1.40 0.18 3.73", "nuclei": [{"nucleus": "²H of atom 168", "is": "a hydroxyl's H", "neighbours_(and_how_many_O_each_metal_has)": "nearest O at 0.980 and 2.15 Å; its O has Zn at 2.11 Å (4 O), In at 2.17 Å (5 O), In at 2.34 Å (6 O)", "C_Q_MHz": {"r²SCAN": 0.254, "LAK": 0.253, "HSE06": 0.255}, "η": {"r²SCAN": 0.05, "LAK": 0.05, "HSE06": 0.05}}, {"nucleus": "¹⁷O of atom 113", "is": "a hydroxyl's O", "neighbours_(and_how_many_O_each_metal_has)": "Zn at 2.11 Å (4 O), In at 2.17 Å (5 O), In at 2.34 Å (6 O); H at 0.980 Å", "from_the_defect_Å": 0.98, "in_the_perfect_film": "Zn at 1.92 Å (4 O), In at 2.03 Å (5 O), In at 2.11 Å (6 O)", "moved_from_there_Å": 0.34, "in_the_perfect_film_in_r²SCAN": {"C_Q_MHz": 5.27, "η": 0.65}, "C_Q_MHz": {"r²SCAN": -5.56, "LAK": -5.91, "HSE06": -5.52}, "η": {"r²SCAN": 0.69, "LAK": 0.6, "HSE06": 0.73}}, {"nucleus": "⁶⁷Zn of atom 52", "is": "the most changed metal within 4 Å", "neighbours": "O at 1.88, 1.93, 1.99 and 2.11 Å; nearest metal Ga at 3.14 Å", "from_the_defect_Å": 2.43, "in_the_perfect_film": "O at 1.88, 1.92, 1.99 and 2.10 Å; nearest metal In at 3.04 Å", "moved_from_there_Å": 0.24, "in_the_perfect_film_in_r²SCAN": {"C_Q_MHz": -21.0, "η": 0.62}, "C_Q_MHz": {"r²SCAN": 24.5, "LAK": 25.1, "HSE06": 25.3}, "η": {"r²SCAN": 0.47, "LAK": 0.45, "HSE06": 0.48}}], "other_atoms_within_4_Å": {"columns": "the atom (and its neighbours), its distance from the defect in Å, C_Q in MHz in the perfect film in r²SCAN, the same here in r²SCAN, LAK and HSE06, and η here in r²SCAN", "rows": ["O 80 (InGaZn) 2.15 4.80 3.88 -3.58 4.10 0.97", "In 24 (5 O) 2.51 123 -185 -184 -196 0.85", "O 111 (In3Zn) 2.56 -1.97 -2.07 -1.96 -2.13 0.35", "O 138 (In2GaZn) 2.71 3.49 3.20 3.03 3.36 0.55", "Zn 54 (4 O) 2.74 30.2 32.7 33.4 33.1 0.84", "Ga 41 (4 O) 2.79 17.1 12.4 12.5 13.0 0.15", "In 13 (6 O) 2.79 207 -209 -210 -224 0.56", "O 132 (GaZn2) 2.83 4.77 4.58 4.23 4.77 0.10", "Zn 68 (4 O) 3.24 -25.6 -24.8 -25.0 -26.0 0.78", "O 151 (In3Zn) 3.24 -1.71 -1.55 -1.41 -1.72 0.65", "O 94 (In2GaZn) 3.33 -1.05 -1.06 -1.00 -1.02 0.90", "O 128 (InZn3) 3.51 -2.43 2.54 2.50 2.61 0.88", "O 155 (In4) 3.52 2.85 2.96 2.78 3.13 0.66", "Zn 69 (4 O) 3.68 -17.7 -15.4 -15.7 -15.8 0.48", "O 137 (In2GaZn) 3.72 4.31 4.41 4.21 4.52 0.72", "Ga 46 (5 O) 3.73 -6.5 -5.5 -5.5 -5.9 0.65", "O 98 (InGaZn2) 3.76 -2.19 -1.65 -1.54 -1.77 0.81", "In 17 (5 O) 3.87 -115 -124 -122 -131 0.56", "O 96 (In2Zn2) 3.91 1.29 1.48 1.45 1.53 0.15", "O 116 (In3Zn) 3.94 -2.20 -2.71 -2.58 -2.81 0.58", "In 14 (6 O) 3.95 -275 -286 -284 -301 0.40", "O 135 (In3Zn) 3.96 2.13 2.11 1.91 2.32 0.12", "O 140 (In2GaZn) 3.99 2.30 2.24 2.13 -2.28 0.99"]}, "run_times": ["r²SCAN ground state, with core levels and field gradients, in VASP, 2 runs (168 to 169 atoms): 481 to 914 s each on 16 vCPUs (AMD EPYC, Intel Xeon).", "LAK ground state, with core levels and field gradients, in VASP (169 atoms): 921 s on 16 vCPUs (AMD EPYC).", "HSE06 ground state, with core levels and field gradients, in VASP (169 atoms): 3,102 s on 16 vCPUs (Intel Xeon)."]}